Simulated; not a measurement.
{"material": "Al(111) on YB₆(111) (calcium hexaboride structure)", "family": "metal films on borides", "design": {"metal": "Al(111)", "substrate": "YB6(111)"}, "interface": "Al(111) on YB₆(111) (calcium hexaboride structure)", "metal_structure": "fcc", "model": "A clean film on a clean face, at 0 K. It is strained to a common cell with at least six of its atoms to a layer, and never to a smaller one or a multiple of that, even where the two lattices match, so it usually meets the face at many different sites. The work of adhesion is the work to part them, or twice the metal's surface energy if that is less. The contact angle follows from it by the Young–Dupré equation.", "method": "r²SCAN+rVV10 with PAW at 450 eV, in the DFT code. The learned potential PET-MAD searched for the face's reconstruction and the film's placing, and DFT relaxed the lowest that it found, with the ceramic's lower half held and the film's outer layers rigid. There is no dipole correction. Each material's crystal and surface energy, and an insulator's band edges, were calculated once beforehand, and aren't among this design's timed runs.", "check_against_measurements": {"summary": "The work of adhesion was compared with published wetting, mostly read at second hand (Samsonov 1973, Passerone 2006 and 2007, and others). Nearly all is of liquid drops, whose works were divided by 0.78, the median ratio of the liquids' measured tensions to the calculated surface energies. On 18 pairs, changes were 1.21 J/m² off, against 1.36 for predicting none. All 18 were calculated to wet fully, though 13 were measured at over 90°, perhaps on oxidised faces. Each value is then twice the metal's surface energy, whatever the substrate. With one disputed pair, Cu on TiB₂, the method is no better than predicting no change. The height is unchecked. Those pairs are all on TiB₂, ZrB₂ and HfB₂, so the other borides are unchecked, as are films of Sb, Bi and compounds.", "properties": {"work of adhesion": {"bar": "missed, with an error in a change of 1.21 J/m² where at most 0.45 was allowed, and 55% of signs right where 80% were needed", "least_change_taken_as_resolved": "1.3 J/m²"}}}, "work_of_adhesion_J_per_m2": 1.49, "work_to_part_J_per_m2": 1.49, "work_to_part_before_sides_relax_J_per_m2": 2.24, "work_to_part_by_PET_MAD_J_per_m2": 1.27, "given_back_as_sides_relax_J_per_m2": {"film": 0.28, "ceramic": 0.47}, "contact_angle_degrees": 63, "metal_surface_energy_J_per_m2": 1.03, "ceramic_surface_energy_mean_of_both_faces_J_per_m2": 1.6, "first_layer_above_highest_ceramic_atom_angstrom": 1.82, "first_layer_to_nearest_ceramic_atom": {"Al–B": {"least_angstrom": 2.23, "mean_angstrom": 2.33, "film_atoms": 13, "film_atoms_near_the_least": 13, "near_means_within_angstrom": 0.35}, "Al–Y": {"least_angstrom": 3.07, "mean_angstrom": 3.4, "film_atoms": 13, "film_atoms_near_the_least": 6, "near_means_within_angstrom": 0.35}}, "in_the_top_angstrom_of_a_cell_of_the_bare_face": "6 B and 1 Y", "area_angstrom2": 86.7, "film_principal_strains": [-0.0164, -0.0164], "angle_as_laid_between_film_shortest_in_plane_bond_and_face_shortest_repeat_degrees": 16.1, "k_mesh": [3, 3, 1], "crystals": ["YB₆ is indexed in Pm-3m, with a = 4.084 Å, as DFT relaxed it. It started from the Materials Project's entry mp-2203, which PET-MAD relaxed first."], "structure_relaxed_by_PET_MAD": {"cell_angstrom": [[-0.0, 10.005, 0.0], [-8.664, -5.002, 0.0], [0.0, 0.0, 27.934]], "elements": ["B", "B", "B", "B", "B", "B", "B", "B", "B", "Y", "Y", "Y", "B", "B", "B", "B", "B", "B", "B", "B", "B", "B", "B", "B", "B", "B", "B", "B", "B", "B", "Y", "Y", "Y", "B", "B", "B", "B", "B", "B", "B", "B", "B", "B", "B", "B", "B", "B", "B", "B", "B", "B", "Y", "Y", "Y", "B", "B", "B", "B", "B", "B", "B", "B", "B", "B", "B", "B", "B", "B", "B", "B", "B", "B", "Y", "Y", "Y", "B", "B", "B", "B", "B", "B", "B", "B", "B", "Al", "Al", "Al", "Al", "Al", "Al", "Al", "Al", "Al", "Al", "Al", "Al", "Al", "Al", "Al", "Al", "Al", "Al", "Al", "Al", "Al", "Al", "Al", "Al", "Al", "Al", "Al", "Al", "Al", "Al", "Al", "Al", "Al", "Al", "Al", "Al", "Al", "Al", "Al", "Al", "Al", "Al", "Al", "Al", "Al", "Al", "Al", "Al", "Al", "Al", "Al", "Al"], "positions_angstrom": [[-2.084, 4.54, 5.501], [-7.86, 4.54, 5.501], [-4.972, -0.463, 5.501], [-6.578, -0.464, 5.502], [-3.69, 4.538, 5.502], [-0.802, 9.541, 5.502], [-8.664, -4.075, 5.5], [-5.776, 0.928, 5.5], [-2.888, 5.93, 5.5], [-2.89, 1.671, 6.113], [-0.002, 6.673, 6.113], [-5.778, -3.331, 6.113], [-0.861, 3.833, 6.274], [-6.637, 3.833, 6.274], [-3.749, -1.17, 6.274], [-7.802, -1.17, 6.275], [-4.914, 3.832, 6.275], [-2.026, 8.835, 6.275], [0.0, 2.34, 6.273], [-5.776, 2.34, 6.273], [-2.888, 7.342, 6.273], [-7.795, -2.17, 7.724], [-4.907, 2.832, 7.724], [-2.019, 7.835, 7.724], [-0.87, 2.833, 7.724], [-6.646, 2.833, 7.724], [-3.758, -2.17, 7.724], [0.0, 4.338, 7.724], [-5.776, 4.338, 7.724], [-2.888, -0.664, 7.724], [-5.776, 0.007, 8.303], [-2.888, 5.01, 8.303], [-8.664, -4.995, 8.303], [-3.758, 2.17, 8.683], [-0.87, 7.172, 8.683], [-6.646, -2.833, 8.683], [-2.018, 2.17, 8.683], [-7.794, 2.17, 8.683], [-4.906, -2.833, 8.683], [-2.888, 0.663, 8.683], [0.0, 5.665, 8.683], [-5.776, 5.665, 8.683], [-2.023, 1.156, 10.092], [-7.782, 1.164, 10.103], [-4.906, 6.175, 10.111], [-3.766, 1.156, 10.103], [-0.864, 6.166, 10.111], [-6.651, -3.827, 10.093], [-2.892, 2.67, 10.11], [0.013, 7.677, 10.091], [-5.779, -2.317, 10.101], [-8.703, -1.645, 10.904], [-5.744, 3.369, 10.91], [-2.876, 8.301, 10.903], [-0.879, 0.486, 11.032], [-6.642, 0.513, 11.086], [-3.761, 5.517, 11.083], [-4.901, 0.496, 11.085], [-2.009, 5.507, 11.082], [-7.805, 5.525, 11.033], [-2.893, 3.992, 11.081], [0.023, 9.002, 11.031], [-5.785, -1.004, 11.084], [-1.991, 4.483, 12.492], [-7.77, 4.526, 12.466], [-4.89, -0.523, 12.535], [-6.671, -0.503, 12.535], [-3.786, 4.493, 12.496], [-0.86, 9.472, 12.464], [-0.032, 1.016, 12.465], [-5.762, 1.031, 12.534], [-2.88, 6.042, 12.496], [-2.872, 1.454, 12.8], [0.168, 6.79, 12.798], [-5.964, 6.762, 12.798], [-0.902, 3.792, 13.561], [-6.65, 3.899, 13.502], [-3.704, -1.144, 13.559], [-7.801, -1.221, 13.559], [-4.931, 3.896, 13.565], [-1.965, 8.817, 13.496], [-8.716, -2.702, 13.502], [-5.818, 2.368, 13.557], [-2.822, 7.331, 13.566], [-10.02, 2.201, 15.363], [-10.215, 4.842, 15.458], [-12.749, 2.434, 15.397], [-14.227, 0.224, 15.36], [-7.756, 3.742, 15.454], [-10.408, 7.578, 15.357], [-12.9, 5.091, 15.474], [-15.132, 3.62, 15.471], [-8.032, 6.42, 15.456], [-11.549, -0.011, 14.642], [-13.061, 7.745, 15.393], [-6.628, 11.298, 15.467], [-8.843, 9.823, 15.399], [-7.983, 2.317, 17.763], [-8.664, 5.006, 17.846], [-10.703, 3.106, 17.745], [-12.688, 1.112, 17.775], [-14.662, -0.806, 17.748], [-9.296, 7.723, 17.747], [-11.335, 5.765, 17.764], [-13.354, 3.806, 17.824], [-6.676, 6.947, 17.76], [-10.03, 10.44, 17.767], [-11.944, 8.478, 17.759], [-13.944, 6.552, 17.821], [-7.363, 9.67, 17.822], [-6.442, 2.7, 20.131], [-7.108, 5.394, 20.131], [-9.108, 3.47, 20.131], [-11.107, 1.546, 20.131], [-13.106, -0.378, 20.131], [-7.774, 8.088, 20.131], [-9.774, 6.164, 20.131], [-11.773, 4.24, 20.131], [-13.773, 2.316, 20.131], [-8.441, 10.781, 20.131], [-10.44, 8.857, 20.131], [-12.44, 6.933, 20.131], [-14.439, 5.009, 20.131], [-9.552, 1.931, 22.434], [-10.218, 4.624, 22.434], [-12.218, 2.7, 22.434], [-14.217, 0.776, 22.434], [-7.552, 3.855, 22.434], [-10.885, 7.318, 22.434], [-12.884, 5.394, 22.434], [-14.884, 3.47, 22.434], [-8.219, 6.548, 22.434], [-11.551, 0.007, 22.434], [-13.551, 8.088, 22.434], [-6.886, 11.166, 22.434], [-8.885, 9.242, 22.434]]}, "structure_relaxed_by_DFT": {"cell_angstrom": [[-0.0, 10.005, 0.0], [-8.664, -5.002, 0.0], [0.0, 0.0, 27.934]], "elements": ["B", "B", "B", "B", "B", "B", "B", "B", "B", "Y", "Y", "Y", "B", "B", "B", "B", "B", "B", "B", "B", "B", "B", "B", "B", "B", "B", "B", "B", "B", "B", "Y", "Y", "Y", "B", "B", "B", "B", "B", "B", "B", "B", "B", "B", "B", "B", "B", "B", "B", "B", "B", "B", "Y", "Y", "Y", "B", "B", "B", "B", "B", "B", "B", "B", "B", "B", "B", "B", "B", "B", "B", "B", "B", "B", "Y", "Y", "Y", "B", "B", "B", "B", "B", "B", "B", "B", "B", "Al", "Al", "Al", "Al", "Al", "Al", "Al", "Al", "Al", "Al", "Al", "Al", "Al", "Al", "Al", "Al", "Al", "Al", "Al", "Al", "Al", "Al", "Al", "Al", "Al", "Al", "Al", "Al", "Al", "Al", "Al", "Al", "Al", "Al", "Al", "Al", "Al", "Al", "Al", "Al", "Al", "Al", "Al", "Al", "Al", "Al", "Al", "Al", "Al", "Al", "Al", "Al"], "positions_angstrom": [[-2.084, 4.54, 5.501], [-7.86, 4.54, 5.501], [-4.972, -0.463, 5.501], [-6.578, -0.464, 5.502], [-3.69, 4.538, 5.502], [-0.802, 9.541, 5.502], [-8.664, -4.075, 5.5], [-5.776, 0.928, 5.5], [-2.888, 5.93, 5.5], [-2.89, 1.671, 6.113], [-0.002, 6.673, 6.113], [-5.778, -3.331, 6.113], [-0.861, 3.833, 6.274], [-6.637, 3.833, 6.274], [-3.749, -1.17, 6.274], [-7.802, -1.17, 6.275], [-4.914, 3.832, 6.275], [-2.026, 8.835, 6.275], [0.0, 2.34, 6.273], [-5.776, 2.34, 6.273], [-2.888, 7.342, 6.273], [-7.795, -2.17, 7.724], [-4.907, 2.832, 7.724], [-2.019, 7.835, 7.724], [-0.87, 2.833, 7.724], [-6.646, 2.833, 7.724], [-3.758, -2.17, 7.724], [0.0, 4.338, 7.724], [-5.776, 4.338, 7.724], [-2.888, -0.664, 7.724], [-5.776, 0.007, 8.303], [-2.888, 5.01, 8.303], [-8.664, -4.995, 8.303], [-3.758, 2.17, 8.683], [-0.87, 7.172, 8.683], [-6.646, -2.833, 8.683], [-2.018, 2.17, 8.683], [-7.794, 2.17, 8.683], [-4.906, -2.833, 8.683], [-2.888, 0.663, 8.683], [0.0, 5.665, 8.683], [-5.776, 5.665, 8.683], [-2.026, 1.15, 10.091], [-7.773, 1.164, 10.105], [-4.91, 6.178, 10.116], [-3.77, 1.15, 10.105], [-0.86, 6.168, 10.116], [-6.655, -3.82, 10.091], [-2.893, 2.665, 10.115], [0.018, 7.676, 10.09], [-5.784, -2.31, 10.104], [-8.674, -1.684, 10.533], [-5.788, 3.36, 10.551], [-2.858, 8.341, 10.53], [-0.882, 0.467, 11.016], [-6.633, 0.52, 11.095], [-3.759, 5.52, 11.074], [-4.897, 0.485, 11.095], [-2.005, 5.502, 11.074], [-7.819, 5.536, 11.016], [-2.897, 3.991, 11.074], [0.039, 9.009, 11.016], [-5.795, -1.0, 11.094], [-1.996, 4.478, 12.476], [-7.766, 4.533, 12.45], [-4.887, -0.529, 12.55], [-6.679, -0.502, 12.55], [-3.787, 4.496, 12.475], [-0.856, 9.464, 12.451], [-0.04, 1.015, 12.451], [-5.76, 1.037, 12.55], [-2.877, 6.039, 12.476], [-2.864, 1.423, 12.692], [0.202, 6.812, 12.691], [-6.0, 6.778, 12.692], [-0.93, 3.782, 13.546], [-6.622, 3.93, 13.465], [-3.693, -1.179, 13.559], [-7.839, -1.211, 13.558], [-4.925, 3.921, 13.543], [-1.95, 8.776, 13.466], [-8.753, -2.696, 13.466], [-5.793, 2.397, 13.556], [-2.807, 7.31, 13.547], [-9.945, 2.182, 15.352], [-10.221, 4.796, 15.486], [-12.68, 2.466, 15.411], [-14.241, 0.304, 15.35], [-7.702, 3.761, 15.485], [-10.468, 7.528, 15.352], [-12.886, 5.116, 15.506], [-15.121, 3.606, 15.506], [-8.065, 6.461, 15.487], [-11.552, 0.005, 14.614], [-13.12, 7.802, 15.411], [-6.646, 11.299, 15.505], [-8.855, 9.754, 15.41], [-7.988, 2.326, 17.819], [-8.664, 5.004, 17.853], [-10.718, 3.088, 17.789], [-12.688, 1.106, 17.811], [-14.642, -0.819, 17.787], [-9.296, 7.74, 17.789], [-11.322, 5.757, 17.819], [-13.353, 3.8, 17.877], [-6.682, 6.929, 17.82], [-10.028, 10.437, 17.81], [-11.941, 8.469, 17.817], [-13.941, 6.548, 17.877], [-7.363, 9.667, 17.877], [-6.443, 2.695, 20.139], [-7.109, 5.389, 20.139], [-9.109, 3.465, 20.139], [-11.108, 1.541, 20.139], [-13.107, -0.383, 20.139], [-7.776, 8.082, 20.139], [-9.775, 6.158, 20.139], [-11.774, 4.235, 20.139], [-13.774, 2.311, 20.139], [-8.442, 10.776, 20.139], [-10.442, 8.852, 20.139], [-12.441, 6.928, 20.139], [-14.44, 5.004, 20.139], [-9.553, 1.926, 22.442], [-10.219, 4.619, 22.442], [-12.219, 2.695, 22.442], [-14.218, 0.771, 22.442], [-7.554, 3.85, 22.442], [-10.886, 7.313, 22.442], [-12.885, 5.389, 22.442], [-14.885, 3.465, 22.442], [-8.22, 6.543, 22.442], [-11.552, 0.002, 22.442], [-13.552, 8.082, 22.442], [-6.887, 11.161, 22.442], [-8.886, 9.237, 22.442]]}, "notes_on_the_results": {"warnings": ["The ceramic's top, from which the height is taken, is at its highest B, and 0.27 Å above the bare face's. Of the atoms in its outer 1 Å, 9 of 18 B have risen by 0.18 to 0.27 Å. The rest have kept their heights within 0.1 Å."]}, "run_times": ["search of a film's placings with PET-MAD (136 atoms): 123 s on 16 vCPUs (AMD EPYC).", "r²SCAN+rVV10 relaxation of a slab, 5 runs (52 to 136 atoms): 33 to 277 s each on 16 vCPUs (AMD EPYC)."]}